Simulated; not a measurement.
{"series": "Wet etching of Ge(OH)₃–OSiH₃, with 3 further water molecules", "what_changes": "the etchant", "about": "These values are gathered from the members' own records, and the series may have further members that aren't given here. A pair of members is compared in the methods that have both. The methods disagree on it if two put it in opposite orders, each by more than any stated margin, and it's otherwise too close to tell if one is within that margin. Signs are counted likewise. A percentage is null where the mean size is within the margin. Agreement between methods doesn't show that they're right.", "quantities": [{"quantity": "the free-energy barrier at 25 °C, in kJ/mol, as the largest rise from the separate reactants, their complex or an intermediate", "methods_and_checks": ["Each cluster is a free molecule, whose name gives the bond that breaks after a dash, or as atoms 1 and 2 of its SMILES, and one step's rate isn't a film's etch rate. The functionals' values are def2-TZVPD single points by PySCF 2.15.1, in SMD water unless another continuum is named, on B3LYP-D4's structures, which a learned potential proposed, and with B3LYP-D4's vibrations. Any CCSD(T) is Psi4 1.11's DLPNO, with MP2's correction to the basis limit and ωB97M-V's solvation. The separate reactants are the cluster alone, and the etchant with its waters, each at 1 mol/L but for water, which is pure. Every method's barrier is along the path whose top is the lowest found by ωB97M-V, though it may start from a minimum beside that path, and every method's highest free energy is on that same path, which needn't be the lowest by the other methods. These calculations missed their check against measurements. ωB97M-V's barriers are 13 kJ/mol (17%) off on average for molecules in water, and order 49 of 53 clearly different pairs rightly, but its differences are about as far off as the measured ones are large. Against films' etch rates it's 27 kJ/mol (30%) off for Si, Ge and their compounds, and 44 (54%) too low for metals' oxides. It orders only 24 of 35 clear pairs of films rightly, and wrongly makes nitride faster than silica in dilute HF, and Ge slower than Si in H₂O₂.", {"for": ["OH⁻", "H₃O⁺ (hydrolysis)", "water, helped by NH₃"], "about": "Water's own path also runs in such a bath, so a barrier above water's doesn't mean that this etchant slows the step."}, {"for": ["H₃O⁺ (hydrolysis)"], "about": "H₃O⁺ has to stay beside the bond, and one of its own few waters attacks, so its barrier is probably higher than in a bath. "}, {"for": ["two HF", "HF with H₃O⁺", "HF₂⁻ with NH₄⁺", "H₂SO₄", "HCl", "HBr"], "about": "The etchant's parts start together, and the cost of bringing them together from a dilute bath is left out."}], "members": [{"member": "water", "note": "Associative.", "ωB97M-V": 51.8, "PBE0-D3(BJ)": 46.9, "r²SCAN-D4": 37.4, "LC-ωPBE-D3(BJ)": 54.0, "CCSD(T)": 72.1, "ωB97M-V in C-PCM": 55.4}, {"member": "OH⁻", "note": "Associative.", "ωB97M-V": 29.3, "PBE0-D3(BJ)": 30.3, "r²SCAN-D4": 25.9, "LC-ωPBE-D3(BJ)": 30.4, "CCSD(T)": 38.7, "ωB97M-V in C-PCM": 31.8}, {"member": "H₃O⁺ (hydrolysis)", "note": "Associative.", "PBE0-D3(BJ)": 60.0, "r²SCAN-D4": 54.1, "LC-ωPBE-D3(BJ)": 65.0, "CCSD(T)": 68.8, "ωB97M-V in C-PCM": 60.5}, {"member": "HF", "note": "Associative.", "ωB97M-V": 34.7, "PBE0-D3(BJ)": 34.8, "r²SCAN-D4": 25.5, "LC-ωPBE-D3(BJ)": 38.1, "CCSD(T)": 47.9, "ωB97M-V in C-PCM": 38.4}, {"member": "F⁻", "note": "Associative.", "ωB97M-V": 54.3, "PBE0-D3(BJ)": 52.3, "r²SCAN-D4": 42.9, "LC-ωPBE-D3(BJ)": 63.3, "CCSD(T)": 59.9, "ωB97M-V in C-PCM": 52.5}, {"member": "HF₂⁻", "note": "Associative. Its record lists a doubt.", "ωB97M-V": 42.8, "PBE0-D3(BJ)": 43.2, "r²SCAN-D4": 30.4, "LC-ωPBE-D3(BJ)": 52.6, "CCSD(T)": 54.3, "ωB97M-V in C-PCM": 32.8}, {"member": "two HF", "note": "Associative. Its zero leaves out the coming together of HF and HF from a dilute bath, whose free energy is +4 kJ/mol by ωB97M-V at 1 mol/L, from three waters round each.", "ωB97M-V": 38.9, "r²SCAN-D4": 35.1, "ωB97M-V in C-PCM": 46.1}, {"member": "HF with H₃O⁺", "note": "Associative. Its zero leaves out the coming together of HF and H₃O⁺ from a dilute bath, whose free energy is +21 kJ/mol by ωB97M-V at 1 mol/L, from three waters round each.", "ωB97M-V": 38.5, "PBE0-D3(BJ)": 40.8, "r²SCAN-D4": 33.7, "LC-ωPBE-D3(BJ)": 46.0, "CCSD(T)": 47.4, "ωB97M-V in C-PCM": 44.2}, {"member": "HF₂⁻ with NH₄⁺", "note": "Associative. Its zero leaves out the coming together of HF₂⁻ and NH₄⁺ from a dilute bath, whose free energy is +11 kJ/mol by ωB97M-V at 1 mol/L, from three waters round each. Its record lists a doubt.", "ωB97M-V": 28.6, "PBE0-D3(BJ)": 30.5, "r²SCAN-D4": 24.1, "LC-ωPBE-D3(BJ)": 33.7, "ωB97M-V in C-PCM": 27.7}, {"member": "H₃PO₄", "note": "Associative.", "ωB97M-V": 38.9, "PBE0-D3(BJ)": 35.4, "r²SCAN-D4": 29.5, "LC-ωPBE-D3(BJ)": 40.6, "ωB97M-V in C-PCM": 39.1}, {"member": "H₂PO₄⁻", "note": "Associative.", "ωB97M-V": 30.4, "PBE0-D3(BJ)": 30.1, "r²SCAN-D4": 22.7, "LC-ωPBE-D3(BJ)": 30.2, "ωB97M-V in C-PCM": 23.9}, {"member": "H₂SO₄", "note": "Associative. Its zero leaves out the coming together of HSO₄⁻ and H₃O⁺ from a dilute bath, whose free energy is +21 kJ/mol by ωB97M-V at 1 mol/L, from three waters round each.", "ωB97M-V": 40.9, "PBE0-D3(BJ)": 40.9, "r²SCAN-D4": 38.5, "LC-ωPBE-D3(BJ)": 45.3, "ωB97M-V in C-PCM": 38.7}, {"member": "HCl", "note": "Associative. Its zero leaves out the coming together of Cl⁻ and H₃O⁺ from a dilute bath, whose free energy is +22 kJ/mol by ωB97M-V at 1 mol/L, from three waters round each.", "ωB97M-V": 30.3, "PBE0-D3(BJ)": 35.5, "r²SCAN-D4": 35.0, "LC-ωPBE-D3(BJ)": 37.5, "CCSD(T)": 39.9, "ωB97M-V in C-PCM": 27.3}, {"member": "HBr", "note": "Associative. Its zero leaves out the coming together of Br⁻ and H₃O⁺ from a dilute bath, whose free energy is +25 kJ/mol by ωB97M-V at 1 mol/L, from three waters round each.", "ωB97M-V": 43.4, "PBE0-D3(BJ)": 47.7, "r²SCAN-D4": 45.8, "LC-ωPBE-D3(BJ)": 50.9, "ωB97M-V in C-PCM": 39.0}, {"member": "Cl⁻", "note": "Associative.", "ωB97M-V": 90.7, "PBE0-D3(BJ)": 85.9, "r²SCAN-D4": 76.4, "LC-ωPBE-D3(BJ)": 95.7, "ωB97M-V in C-PCM": 87.7}, {"member": "NH₃", "note": "Associative.", "ωB97M-V": 66.0, "PBE0-D3(BJ)": 67.0, "r²SCAN-D4": 47.6, "LC-ωPBE-D3(BJ)": 69.8, "ωB97M-V in C-PCM": 63.7}, {"member": "water, helped by NH₃", "note": "Associative.", "ωB97M-V": 41.4, "PBE0-D3(BJ)": 36.8, "r²SCAN-D4": 29.2, "LC-ωPBE-D3(BJ)": 42.5, "ωB97M-V in C-PCM": 42.5}, {"member": "NH₂OH, by its O", "note": "Associative.", "ωB97M-V": 60.1, "PBE0-D3(BJ)": 58.5, "r²SCAN-D4": 48.5, "LC-ωPBE-D3(BJ)": 63.7}, {"member": "HO₂⁻, keeping its O–O bond", "note": "Associative. Its record lists a doubt.", "ωB97M-V": 45.5, "PBE0-D3(BJ)": 39.6, "r²SCAN-D4": 40.9, "LC-ωPBE-D3(BJ)": 44.2, "ωB97M-V in C-PCM": 49.4}, {"member": "H₂O₂, keeping its O–O bond", "note": "Associative.", "ωB97M-V": 70.9, "PBE0-D3(BJ)": 70.1, "r²SCAN-D4": 53.9, "LC-ωPBE-D3(BJ)": 76.1, "CCSD(T)": 87.7, "ωB97M-V in C-PCM": 74.4}, {"member": "acetic acid", "note": "Associative.", "ωB97M-V": 53.2, "PBE0-D3(BJ)": 55.3, "r²SCAN-D4": 46.0, "LC-ωPBE-D3(BJ)": 55.6, "ωB97M-V in C-PCM": 73.7}, {"member": "oxalic acid", "note": "Associative.", "ωB97M-V": 50.3, "PBE0-D3(BJ)": 52.2, "r²SCAN-D4": 37.8, "LC-ωPBE-D3(BJ)": 54.8, "ωB97M-V in C-PCM": 61.0}]}, {"quantity": "the path's highest free energy above the separate reactants at 25 °C, in kJ/mol", "methods_and_checks": ["Each cluster is a free molecule, whose name gives the bond that breaks after a dash, or as atoms 1 and 2 of its SMILES, and one step's rate isn't a film's etch rate. The functionals' values are def2-TZVPD single points by PySCF 2.15.1, in SMD water unless another continuum is named, on B3LYP-D4's structures, which a learned potential proposed, and with B3LYP-D4's vibrations. Any CCSD(T) is Psi4 1.11's DLPNO, with MP2's correction to the basis limit and ωB97M-V's solvation. The separate reactants are the cluster alone, and the etchant with its waters, each at 1 mol/L but for water, which is pure. Every method's barrier is along the path whose top is the lowest found by ωB97M-V, though it may start from a minimum beside that path, and every method's highest free energy is on that same path, which needn't be the lowest by the other methods. These calculations missed their check against measurements. ωB97M-V's barriers are 13 kJ/mol (17%) off on average for molecules in water, and order 49 of 53 clearly different pairs rightly, but its differences are about as far off as the measured ones are large. Against films' etch rates it's 27 kJ/mol (30%) off for Si, Ge and their compounds, and 44 (54%) too low for metals' oxides. It orders only 24 of 35 clear pairs of films rightly, and wrongly makes nitride faster than silica in dilute HF, and Ge slower than Si in H₂O₂.", {"for": ["OH⁻", "H₃O⁺ (hydrolysis)", "water, helped by NH₃"], "about": "Water's own path also runs in such a bath, so a barrier above water's doesn't mean that this etchant slows the step."}, {"for": ["H₃O⁺ (hydrolysis)"], "about": "H₃O⁺ has to stay beside the bond, and one of its own few waters attacks, so its barrier is probably higher than in a bath. "}, {"for": ["two HF", "HF with H₃O⁺", "HF₂⁻ with NH₄⁺", "H₂SO₄", "HCl", "HBr"], "about": "The etchant's parts start together, and the cost of bringing them together from a dilute bath is left out."}], "members": [{"member": "water", "ωB97M-V": 51.8, "PBE0-D3(BJ)": 46.9, "r²SCAN-D4": 37.4, "LC-ωPBE-D3(BJ)": 54.0, "CCSD(T)": 72.1, "ωB97M-V in C-PCM": 55.4}, {"member": "OH⁻", "ωB97M-V": 20.4, "PBE0-D3(BJ)": 22.4, "r²SCAN-D4": 10.6, "LC-ωPBE-D3(BJ)": 30.4, "CCSD(T)": 29.8, "ωB97M-V in C-PCM": 5.1}, {"member": "H₃O⁺ (hydrolysis)", "PBE0-D3(BJ)": 60.0, "r²SCAN-D4": 54.1, "LC-ωPBE-D3(BJ)": 65.0, "CCSD(T)": 68.8, "ωB97M-V in C-PCM": 60.5}, {"member": "HF", "ωB97M-V": 34.7, "PBE0-D3(BJ)": 34.8, "r²SCAN-D4": 25.2, "LC-ωPBE-D3(BJ)": 38.1, "CCSD(T)": 47.9, "ωB97M-V in C-PCM": 38.4}, {"member": "F⁻", "ωB97M-V": 54.3, "PBE0-D3(BJ)": 52.3, "r²SCAN-D4": 40.8, "LC-ωPBE-D3(BJ)": 63.3, "CCSD(T)": 59.9, "ωB97M-V in C-PCM": 42.7}, {"member": "HF₂⁻", "ωB97M-V": 42.8, "PBE0-D3(BJ)": 43.2, "r²SCAN-D4": 30.4, "LC-ωPBE-D3(BJ)": 52.6, "CCSD(T)": 54.3, "ωB97M-V in C-PCM": 32.8}, {"member": "two HF", "ωB97M-V": 38.9, "r²SCAN-D4": 32.9, "ωB97M-V in C-PCM": 46.1}, {"member": "HF with H₃O⁺", "ωB97M-V": 38.5, "PBE0-D3(BJ)": 40.8, "r²SCAN-D4": 33.7, "LC-ωPBE-D3(BJ)": 46.0, "CCSD(T)": 47.4, "ωB97M-V in C-PCM": 44.2}, {"member": "HF₂⁻ with NH₄⁺", "ωB97M-V": 28.6, "PBE0-D3(BJ)": 30.5, "r²SCAN-D4": 24.1, "LC-ωPBE-D3(BJ)": 33.7, "ωB97M-V in C-PCM": 27.7}, {"member": "H₃PO₄", "ωB97M-V": 38.9, "PBE0-D3(BJ)": 35.4, "r²SCAN-D4": 29.5, "LC-ωPBE-D3(BJ)": 40.6, "ωB97M-V in C-PCM": 39.1}, {"member": "H₂PO₄⁻", "ωB97M-V": 30.4, "PBE0-D3(BJ)": 30.1, "r²SCAN-D4": 20.0, "LC-ωPBE-D3(BJ)": 30.2, "ωB97M-V in C-PCM": 19.6}, {"member": "H₂SO₄", "ωB97M-V": 40.9, "PBE0-D3(BJ)": 40.9, "r²SCAN-D4": 38.5, "LC-ωPBE-D3(BJ)": 45.3, "ωB97M-V in C-PCM": 38.7}, {"member": "HCl", "ωB97M-V": 30.3, "PBE0-D3(BJ)": 35.5, "r²SCAN-D4": 35.0, "LC-ωPBE-D3(BJ)": 37.5, "CCSD(T)": 39.9, "ωB97M-V in C-PCM": 26.5}, {"member": "HBr", "ωB97M-V": 43.4, "PBE0-D3(BJ)": 47.7, "r²SCAN-D4": 45.8, "LC-ωPBE-D3(BJ)": 50.9, "ωB97M-V in C-PCM": 39.0}, {"member": "Cl⁻", "ωB97M-V": 90.7, "PBE0-D3(BJ)": 85.9, "r²SCAN-D4": 76.4, "LC-ωPBE-D3(BJ)": 95.7, "ωB97M-V in C-PCM": 87.7}, {"member": "NH₃", "ωB97M-V": 66.0, "PBE0-D3(BJ)": 67.0, "r²SCAN-D4": 47.6, "LC-ωPBE-D3(BJ)": 69.8, "ωB97M-V in C-PCM": 63.7}, {"member": "water, helped by NH₃", "ωB97M-V": 41.4, "PBE0-D3(BJ)": 36.8, "r²SCAN-D4": 26.7, "LC-ωPBE-D3(BJ)": 42.5, "ωB97M-V in C-PCM": 42.5}, {"member": "NH₂OH, by its O", "ωB97M-V": 60.1, "PBE0-D3(BJ)": 58.5, "r²SCAN-D4": 48.5, "LC-ωPBE-D3(BJ)": 63.7}, {"member": "HO₂⁻, keeping its O–O bond", "ωB97M-V": 35.4, "PBE0-D3(BJ)": 34.8, "r²SCAN-D4": 23.2, "LC-ωPBE-D3(BJ)": 44.2, "ωB97M-V in C-PCM": 25.3}, {"member": "H₂O₂, keeping its O–O bond", "ωB97M-V": 70.9, "PBE0-D3(BJ)": 70.1, "r²SCAN-D4": 53.9, "LC-ωPBE-D3(BJ)": 76.1, "CCSD(T)": 87.7, "ωB97M-V in C-PCM": 74.4}, {"member": "acetic acid", "ωB97M-V": 53.2, "PBE0-D3(BJ)": 55.3, "r²SCAN-D4": 46.0, "LC-ωPBE-D3(BJ)": 55.6, "ωB97M-V in C-PCM": 73.7}, {"member": "oxalic acid", "ωB97M-V": 50.3, "PBE0-D3(BJ)": 52.2, "r²SCAN-D4": 37.8, "LC-ωPBE-D3(BJ)": 54.8, "ωB97M-V in C-PCM": 61.0}]}, {"quantity": "the free energy of the whole reaction with the neutral reagent, between separate molecules with no explicit water at 25 °C, in kJ/mol", "methods_and_checks": ["Each cluster is a free molecule, whose name gives the bond that breaks after a dash, or as atoms 1 and 2 of its SMILES, and one step's rate isn't a film's etch rate. The functionals' values are def2-TZVPD single points by PySCF 2.15.1, in SMD water unless another continuum is named, on B3LYP-D4's structures, which a learned potential proposed, and with B3LYP-D4's vibrations. Any CCSD(T) is Psi4 1.11's DLPNO, with MP2's correction to the basis limit and ωB97M-V's solvation. The separate reactants are the cluster alone, and the etchant with its waters, each at 1 mol/L but for water, which is pure.", "Against eight measured equilibria, ωB97M-V's net reactions are 28 kJ/mol (109%) too favourable for the four in which HF replaces a borate's OH, and 6 (47%) off on average for the rest.", {"for": ["HF"], "about": "Against the NBS tables (Wagman et al., J. Phys. Chem. Ref. Data 11, Suppl. 2, 1982), ωB97M-V in SMD hydrates a lone HF 14 kJ/mol (43%) too weakly, and a water 4 kJ/mol (16%) too strongly, which by itself makes the side with HF too high."}], "members": [{"member": "water", "ωB97M-V": 0.3, "PBE0-D3(BJ)": 0.3, "r²SCAN-D4": -0.8, "LC-ωPBE-D3(BJ)": 1.9, "CCSD(T)": 1.5, "ωB97M-V in C-PCM": 1.9}, {"member": "HF", "ωB97M-V": -21.6, "PBE0-D3(BJ)": -20.3, "r²SCAN-D4": -24.2, "LC-ωPBE-D3(BJ)": -19.8, "CCSD(T)": -17.1, "ωB97M-V in C-PCM": -17.2}, {"member": "H₃PO₄", "ωB97M-V": 6.5, "PBE0-D3(BJ)": 6.0, "r²SCAN-D4": 6.7, "LC-ωPBE-D3(BJ)": 7.1, "CCSD(T)": 7.7, "ωB97M-V in C-PCM": 9.4}, {"member": "H₂SO₄", "ωB97M-V": 5.6, "PBE0-D3(BJ)": 5.9, "r²SCAN-D4": 6.1, "LC-ωPBE-D3(BJ)": 7.2, "CCSD(T)": 7.0, "ωB97M-V in C-PCM": 11.5}, {"member": "HCl", "ωB97M-V": -26.1, "PBE0-D3(BJ)": -31.1, "r²SCAN-D4": -28.1, "LC-ωPBE-D3(BJ)": -23.0, "CCSD(T)": -23.5, "ωB97M-V in C-PCM": -20.0}, {"member": "HBr", "ωB97M-V": -29.7, "PBE0-D3(BJ)": -36.7, "r²SCAN-D4": -32.7, "LC-ωPBE-D3(BJ)": -26.8, "CCSD(T)": -28.2, "ωB97M-V in C-PCM": -24.3}, {"member": "NH₃", "ωB97M-V": 22.6, "PBE0-D3(BJ)": 21.3, "r²SCAN-D4": 25.6, "LC-ωPBE-D3(BJ)": 22.0, "CCSD(T)": 22.8, "ωB97M-V in C-PCM": 28.3}, {"member": "NH₂OH, by its O", "ωB97M-V": 14.2, "PBE0-D3(BJ)": 15.7, "r²SCAN-D4": 12.2, "LC-ωPBE-D3(BJ)": 17.5, "CCSD(T)": 14.0, "ωB97M-V in C-PCM": 16.1}, {"member": "H₂O₂, keeping its O–O bond", "ωB97M-V": 21.6, "PBE0-D3(BJ)": 22.5, "r²SCAN-D4": 17.8, "LC-ωPBE-D3(BJ)": 25.4, "CCSD(T)": 21.1, "ωB97M-V in C-PCM": 22.3}, {"member": "acetic acid", "ωB97M-V": 12.0, "PBE0-D3(BJ)": 13.7, "r²SCAN-D4": 11.3, "LC-ωPBE-D3(BJ)": 15.0, "CCSD(T)": 14.3, "ωB97M-V in C-PCM": 11.6}, {"member": "oxalic acid", "ωB97M-V": 11.4, "PBE0-D3(BJ)": 12.7, "r²SCAN-D4": 9.8, "LC-ωPBE-D3(BJ)": 14.5, "CCSD(T)": 18.2, "ωB97M-V in C-PCM": 9.9}], "agreement": {"margin": 4.0, "all methods": {"on_each_member's_sign": {"agree": 10, "disagree": 0, "too_close_to_tell": 1}, "on_each_pair's_order": {"agree": 43, "disagree": 1, "too_close_to_tell": 11}}, "PBE0-D3(BJ) against ωB97M-V": {"on_each_member's_sign": {"agree": 10, "disagree": 0, "too_close_to_tell": 1}, "on_each_pair's_order": {"agree": 49, "disagree": 0, "too_close_to_tell": 6}, "mean_difference": -0.618, "mean_absolute_difference_as_percent_of_the_mean_size": 12.1, "mean_absolute_difference_in_changes_between_members_as_percent_of_their_mean_size": 13.9}, "r²SCAN-D4 against ωB97M-V": {"on_each_member's_sign": {"agree": 10, "disagree": 0, "too_close_to_tell": 1}, "on_each_pair's_order": {"agree": 46, "disagree": 0, "too_close_to_tell": 9}, "mean_difference": -1.19, "mean_absolute_difference_as_percent_of_the_mean_size": 11.9, "mean_absolute_difference_in_changes_between_members_as_percent_of_their_mean_size": 10.2}, "LC-ωPBE-D3(BJ) against ωB97M-V": {"on_each_member's_sign": {"agree": 10, "disagree": 0, "too_close_to_tell": 1}, "on_each_pair's_order": {"agree": 48, "disagree": 0, "too_close_to_tell": 7}, "mean_difference": 2.2, "mean_absolute_difference_as_percent_of_the_mean_size": 14.8, "mean_absolute_difference_in_changes_between_members_as_percent_of_their_mean_size": 7.0}, "CCSD(T) against ωB97M-V": {"on_each_member's_sign": {"agree": 10, "disagree": 0, "too_close_to_tell": 1}, "on_each_pair's_order": {"agree": 48, "disagree": 0, "too_close_to_tell": 7}, "mean_difference": 1.91, "mean_absolute_difference_as_percent_of_the_mean_size": 13.1, "mean_absolute_difference_in_changes_between_members_as_percent_of_their_mean_size": 11.0}, "ωB97M-V in C-PCM against ωB97M-V": {"on_each_member's_sign": {"agree": 10, "disagree": 0, "too_close_to_tell": 1}, "on_each_pair's_order": {"agree": 44, "disagree": 0, "too_close_to_tell": 11}, "mean_difference": 2.97, "mean_absolute_difference_as_percent_of_the_mean_size": 21.3, "mean_absolute_difference_in_changes_between_members_as_percent_of_their_mean_size": 15.0}}}]}